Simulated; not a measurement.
{"formula": "MgRhGe", "space_group": "Pnma", "property": "orbital make-up of the electronic states", "method": {"name": "r²SCAN, with Löwdin's projections of the states", "program": "our DFT code", "known_error": "In our tests on 61 crystals, our DFT code and VASP agreed within 0.05 eV on a centre and 1 point on a share nine times in ten, but another choice of orbitals often changes a share by 10 to 60% of itself, and typically moves a centre by 0.1 eV, or by 0.3 for an early metal's d and 0.7 for a metal's p."}, "notes": ["Our DFT code projects the states on free atoms' orbitals, made orthogonal by Löwdin's method, and our own script averages over energy, so counts and shares are approximate.", "A shell's centre is the mean energy of the middle 80% of its filled states, over all its element's atoms, and its marks are the means around their 10% and 90% points. Its count includes its share of the bonds, so a formally empty shell has one too.", "Energies are from the Fermi level, and states are counted down to −12 eV, or −17 for Ge 4s and Ge 4p. A shell may have gaps between its marks, so its centre is a mean and needn't be a level. Weight in a distant band can pull a mark far out, and the centre too.", "Densities of states are of both spins, and are converged to about 5%, except beside narrow peaks and in dips. Those at the Fermi level are averaged over about 0.1 eV, so beside a steep edge they take in its tail.", "The rest of the states lies in shells that aren't named, such as most elements' outer s, or in no orbital, as between the atoms. Most metals' empty p shells aren't projected on, so their neighbours' counts and shares take in part of that weight."], "structure": {"cell": {"a": 6.629, "b": 4.09, "c": 7.186}, "sites": [["Mg", "4c", 0.0113, 0.25, 0.1744], ["Rh", "4c", 0.1556, 0.25, 0.5463], ["Ge", "4c", 0.2892, 0.25, 0.8693]], "relaxed_in": "r²SCAN", "starting_structure": "a calculated one from the Alexandria database"}, "values": {"filled_shells": {"Rh 4d": {"electrons_per_atom": 8.5, "centre_eV": -2.87, "lower_mark_eV": -4.9, "upper_mark_eV": -1.2}, "Ge 4s": {"electrons_per_atom": 1.5, "centre_eV": -9.35, "lower_mark_eV": -10.5, "upper_mark_eV": -4.1}, "Ge 4p": {"electrons_per_atom": 3.3, "centre_eV": -3.71, "lower_mark_eV": -5.6, "upper_mark_eV": -0.8}}, "states_at_the_fermi_level_per_eV_per_atom": 0.38, "mean_states_per_eV_per_atom_in_ranges_from_the_fermi_level": {"−1.5 to 0 eV": 0.47, "−0.3 to 0 eV": 0.41, "0 to 0.3 eV": 0.37, "0 to 1.5 eV": 0.32}, "shares_at_the_fermi_level_percent": {"Rh 4d": 41, "Ge 4p": 40, "Ge 4s": 4, "the rest": 14}, "states_at_the_fermi_level_per_eV_per_atom_of_its_element": {"Rh 4d": 0.48, "Ge 4s": 0.047, "Ge 4p": 0.46}}, "ground_state": {"method": "r²SCAN", "program": "our DFT code", "energy_above_hull_meV_per_atom": 0, "magnetic_order": "none"}, "notes_on_the_results": {"notes": ["Within 1.5 eV of the Fermi level the density of states, per eV and atom and averaged over about 0.1 eV, is highest (0.93) at the lower end of that range. Within 1.5 eV of the Fermi level it is lowest (0.17) at +0.80 eV."]}, "run_times": {"this_property": ["Our DFT code, r²SCAN single point with density of states (12 atoms, 270 k-points, 1,440-point k-mesh for the density of states): 30 s on 16 vCPUs (AMD EPYC)."]}}